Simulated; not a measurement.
{"formula": "C17H16O2S", "space_group": "P-1", "property": "effective masses", "method": {"name": "r²SCAN+rVV10 without spin–orbit coupling or phonons, as the bare bands' conductivity masses, averaged over each edge's carriers at 300 K", "program": "The DFT code and BoltzTraP2 26.3.1"}, "notes": ["A carrier's mass is the harmonic mean over directions.", "The distance to the next band is the least at one k-point, among the states within 0.1 eV of the edge.", "A density-of-states mass gives the effective density of states at 300 K, and can lie under the conductivity mass where a band isn't parabolic.", "Values are capped at 50 mₑ. A heavier mass is only rough, and the interpolation's noise can make it far too light.", "Coordinates of k are in the reciprocal axes of the conventional cell.", "The remaining notes are on the crystal's structure and ground state.", "In a crystal of molecules, the gap in r²SCAN+rVV10 was typically 35 to 45% narrower than by G₀W₀ in our tests."], "values": {"electron_mass_mₑ": 6.8, "electron_masses_by_direction_mₑ": {"at 10° from [1−11]": 2.9, "at 20° from [110]": 18, "at 4° from [1−1−1]": 23}, "electron_density_of_states_mass_mₑ": 8.5, "effective_density_of_conduction_states_at_300_K_per_cm3": 6.2e+20, "conduction_bottom_at": "near k = (0.17, 0.38, 0.25)", "distance_to_the_next_conduction_band_eV": 0.0, "hole_mass_mₑ": 26, "hole_masses_by_direction_mₑ": {"at 17° from a": 11, "at 12° from [01−1]": "over 50", "at 16° from [111]": "over 50"}, "hole_density_of_states_mass_mₑ": 11, "effective_density_of_valence_states_at_300_K_per_cm3": 9.4e+20, "valence_top_at": "zone-boundary point k = (0, 0, 0.5)", "distance_to_the_next_valence_band_eV": 0.23}, "structure": {"cell": {"a": 7.583, "b": 8.841, "c": 10.833, "alpha": 107.89, "beta": 104.08, "gamma": 95.67}, "sites": [["C", "2i", 0.0189, 0.0307, 0.3544], ["C", "2i", 0.0051, 0.8232, 0.6644], ["C", "2i", 0.1259, 0.3972, 0.6897], ["C", "2i", 0.1454, 0.2963, 0.3596], ["C", "2i", 0.1975, 0.0048, 0.3996], ["C", "2i", 0.2126, 0.9323, 0.0246], ["C", "2i", 0.2079, 0.5402, 0.8141], ["C", "2i", 0.2385, 0.3882, 0.9844], ["C", "2i", 0.2522, 0.6995, 0.8307], ["C", "2i", 0.2543, 0.5259, 0.9481], ["C", "2i", 0.296, 0.4073, 0.121], ["C", "2i", 0.3228, 0.2681, 0.4025], ["C", "2i", 0.3269, 0.6799, 0.0463], ["C", "2i", 0.3279, 0.8047, 0.9784], ["C", "2i", 0.3489, 0.123, 0.4229], ["C", "2i", 0.3673, 0.5608, 0.219], ["C", "2i", 0.3841, 0.6987, 0.1826], ["H", "2i", 0.0876, 0.4281, 0.5986], ["H", "2i", 0.0704, 0.8739, 1.0062], ["H", "2i", 0.1012, 0.0594, 0.6646], ["H", "2i", 0.0032, 0.3315, 0.6998], ["H", "2i", 0.1249, 0.4101, 0.3458], ["H", "2i", 0.1844, 0.2689, 0.908], ["H", "2i", 0.2175, 0.8919, 0.416], ["H", "2i", 0.2246, 0.3151, 0.6783], ["H", "2i", 0.2106, 1.0166, 0.9689], ["H", "2i", 0.2716, 1.0005, 0.1325], ["H", "2i", 0.2871, 0.3021, 0.1521], ["H", "2i", 0.4129, 0.5731, 0.3253], ["H", "2i", 0.4424, 0.3577, 0.4189], ["H", "2i", 0.4431, 0.8174, 0.2585], ["H", "2i", 0.4704, 0.8662, 0.9992], ["H", "2i", 0.4886, 0.1022, 0.4543], ["O", "2i", 0.2472, 0.6638, 0.5813], ["O", "2i", 0.3594, 0.937, 0.7584], ["S", "2i", 0.2328, 0.7827, 0.7035]], "relaxed_in": "r²SCAN+rVV10", "starting_structure": "a measured one from the Crystallography Open Database"}, "ground_state": {"method": "r²SCAN+rVV10", "program": "dft", "energy_above_hull_meV_per_atom": 178, "magnetic_order": "none"}, "notes_on_the_results": {"notes": ["Holes, whose edge lies at the zone-boundary point k = (0, 0, 0.5): 11.4 mₑ at 17° from a, 65 at 12° from [01−1] and 91 at 16° from [111], with a harmonic mean of 26.3. Their density-of-states mass, with all bands and valleys, is 11.2 mₑ. At the edge's own wavevector, the next band lies 0.33 eV lower. Among the states within 0.1 eV of the edge, that vertical distance falls to about 0.23 eV.", "The remaining notes are on the crystal's structure and ground state.", "Its volume ends 8% smaller than in the measured structure from which it began. The calculation leaves out thermal and zero-point expansion."], "on_the_method": {"known_error": "We have no test on crystals of molecules or on bands as narrow as its electrons' and holes', whose masses depend strongly on the functional, and whose real carriers often hop as small polarons."}}, "run_times": {"this_property": ["r²SCAN+rVV10 single point with band energies, 6 runs (72 atoms, 18 k-points): from 17 s (bands at 1 k-point) to 86 s (bands at 320 k-points) on 16 vCPUs, summing to 5.1 min.", "BoltzTraP2, band interpolation and Boltzmann transport (72 atoms, 5 bands, 486 irreducible k-points): 4 s on 4 vCPUs (Intel Xeon).", "Together these used 81 vCPU-minutes."]}}